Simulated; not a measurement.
{"formula": "Y2Pd3AuSi4", "space_group": "P-4m2", "property": "electric field gradients and quadrupole couplings", "method": {"name": "r²SCAN", "program": "our DFT code", "known_error": "These runs use's own PAW data, which differ from the ground state's."}, "notes": ["The gradients are for atoms at rest. Vzz is the tensor's principal value of largest size. A coupling is the size of eQVzz/h, for the isotope's tabulated quadrupole moment Q (Stone, IAEA, INDC(NDS)-0833, 2021). A site's number counts its element's sites in the structure's order.", "Spin–orbit coupling is left out, which can move the gradients at and beside Au. In our tests it moved some heavy elements' by next to nothing, and Bi's in Bi₂Se₃ by over half."], "caution": "Some of these results are doubtful; see the notes after them.", "structure": {"cell": {"a": 4.173, "c": 9.979}, "sites": [["Y", "2g", 0, 0.5, 0.2542], ["Pd", "1a", 0, 0, 0], ["Pd", "2g", 0, 0.5, 0.6218], ["Au", "1b", 0.5, 0.5, 0], ["Si", "1c", 0.5, 0.5, 0.5], ["Si", "1d", 0, 0, 0.5], ["Si", "2g", 0, 0.5, 0.8602]], "relaxed_in": "r²SCAN", "starting_structure": "a guess, made by putting other elements into a known structure and scaling its cell"}, "values": {"sites": {"Y": {"Vzz_1e21_V_per_m2": 2.31, "asymmetry": 0.28}, "Pd1": {"Vzz_1e21_V_per_m2": -1.82, "asymmetry": 0.0, "isotope": "105Pd", "quadrupole_coupling_size_MHz": 29.0, "highest_NQR_line_MHz": 8.71}, "Pd2": {"Vzz_1e21_V_per_m2": -0.41, "asymmetry": 0.62, "isotope": "105Pd", "quadrupole_coupling_size_MHz": 6.62, "highest_NQR_line_MHz": 1.86}, "Au": {"Vzz_1e21_V_per_m2": -7.38, "asymmetry": 0.0, "Vzz_axis": "along c", "isotope": "197Au", "quadrupole_coupling_size_MHz": 97.6, "highest_NQR_line_MHz": 48.8}, "Si1": {"Vzz_1e21_V_per_m2": -3.05, "asymmetry": 0.0}, "Si2": {"Vzz_1e21_V_per_m2": -3.03, "asymmetry": 0.0}, "Si3": {"Vzz_1e21_V_per_m2": 0.53, "asymmetry": 0.83}}}, "ground_state": {"method": "r²SCAN", "program": "our DFT code", "energy_above_hull_meV_per_atom": 45, "magnetic_order": "none"}, "notes_on_the_results": {"notes": ["By Löwdin's projections in our DFT code, Au's d orbitals hold 9.53 electrons, and dxy + dx²−y² − (dxz + dyz)/2 − dz² is +0.02, with z along the axis of Vzz. These counts move charge from anions to cations, so they compare only between sites with like neighbours, and to about 0.03 electron. A positive imbalance makes Vzz more positive, but uneven p orbitals, which aren't counted, often outweigh it.", "The gradient at Pd1 and Pd2 is what is left of large parts that cancel. In our repeats of gradients over 0.3 × 10²¹ V/m² that passed our other checks, our DFT code's and VASP's sizes differed by over a quarter at 3 of 36 sites of Pd.", "The gradient at Au is less sure than the known error says. Those of linear gold(I) were 11 to 38% too small, and those of square-planar gold(III) up to 1.9 mm/s off, most of all where the measured one is near zero.", "At Y, Pd1, Pd2, Si1, Si2 and Si3, a coarser mesh of k-points may change the gradient by up to a quarter, or by 0.04 × 10²¹ V/m² where it is small.", "Where the asymmetry is near 1, Vzz's sign and axis say little.", "The remaining notes are on the crystal's structure and ground state.", "The crystal lies 45 meV per atom above another structure of this formula, one built by analogy with a form of Eu₂Pd₃AuSi₄, in space group P-4m2 too but with its atoms arranged differently."]}, "run_times": {"this_property": ["Our DFT code, r²SCAN single point with electric field gradients (10 atoms, 2,250 k-points): 2.4 min on 4 vCPUs (Intel Xeon).", "Our DFT code, r²SCAN single point with electric field gradients on a coarser k-mesh as a check (10 atoms, 1,152 k-points): 49 s on 4 vCPUs (Intel Xeon).", "Our DFT code, r²SCAN single point (10 atoms, 486 k-points): 43 s on 4 vCPUs (Intel Xeon).", "Together these used 16 vCPU-minutes."]}}